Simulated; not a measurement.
{"fragment": "COOH", "formula": "CHO2", "covered_by": "(MeCp)*, 3 in the cell, or 1.9 a nm²", "abbreviations": {"MeCp": "methylcyclopentadienyl, C6H7"}, "face": "Rh(111)", "about": "Part of a network of reactions for the thermal atomic layer deposition of Rh on itself. The slab was cut from the crystal at rev-vdW-DF2's lattice (a = 3.811 Å), and is 6.6 Å thick, with its lowest 50% of atoms held. In rev-vdW-DF2's tests of this slab with Cl, CO and an adatom, a finer k-mesh than the energies' moved an energy of adsorption by up to 0.01 eV (0.6%), a wider cell (where the site was the same) by 0.04 eV (2.1%), and more held layers by 0.06 eV (3.0%), where the percentages are of those energies' mean size. The clean slab has no moment in rev-vdW-DF2, but r²SCAN+rVV10 has a magnetic state that is 3 meV an atom lower, which isn't used.", "method": "Plane-wave PAW DFT in our DFT code. rev-vdW-DF2 made the structures and vibrations, from starts that learned potentials proposed, and r²SCAN+rVV10, optB88-vdW and RPBE are single points on those structures. optB88-vdW is close kin to rev-vdW-DF2, so their agreement shows little. RPBE has no dispersion, so it binds large fragments too weakly, to the slab and to each other. A star marks what is adsorbed. Energies are electronic, with no zero-point energy unless they say so. PET-MAD ran with D3 dispersion. The slab is Rh100, with its lowest 50 atoms held, in a cell of 1.57 nm² by 25 Å, with a dipole correction. Its k-mesh is 2×2 shifted for structures and 3×3 for energies, which are extrapolated from a Gaussian smearing of 0.2 eV. Each energy had a search for lower electronic states. rev-vdW-DF2's also tested for a magnet, and the other methods have spin only where it found one. In a bond or a structure the slab's atoms are marked (s) and the layer's (l), and z is from the slab's highest atom under the layer alone. Atoms count as bonded within 1.22 times the sum of their covalent radii plus 0.1 Å, and hollows of different stacking aren't told apart. Wavenumbers are with the slab held still, so by the reduced mass the stretch of a bond to one of its atoms is too low, by up to about half where that atom is much the lighter. The layer is held still too, so the stretch of a heavy atom's bond to one of its light atoms can be several times too low. The layer's copies are spectators, and whatever the equation names is added to them. Every structure has that same count, which stay whole on the slab but are arranged anew, and its energy is taken against the layer alone, as its own search arranged it, which needn't be the lowest way. What is added can squeeze the spectators into the rest of a small cell, which can cost more than on a wide face at this coverage. Only a metal atom that is added, bare or in a complex, may bond to spectators, and not if one of its ligands is their like. Any other bond to one counts as another species, and so as another step. Whether such a layer would form, or last at a process's temperature, isn't tested here.", "the_layer_alone_in_rev-vdW-DF2": {"copies_by_their_bonds": {"C to 1 Rh (×5)": 3}}, "known_errors": ["Against 9 binding energies of H, O and small molecules on Ru, Rh and Ir, derived from measurements, the mean absolute error was 0.33 eV (29% of the mean size) in rev-vdW-DF2, 0.49 (43%) in r²SCAN+rVV10, 0.33 (29%) in optB88-vdW and 0.29 (25%) in RPBE. In rev-vdW-DF2, all of them were too strong. RPBE's error is mostly that of NH₃ and two alkanes, which it binds too weakly or not at all. In rev-vdW-DF2, 7 differences between them of over 0.2 eV (0.61 on average) were 25% off, and 100% had the right sign. So rev-vdW-DF2 missed our pass mark (0.2 eV and 25%, with differences under 50% off and 85% right in sign). Trends between faces are barely tested. No measured case had a halogen, a precursor or a large ligand, or was on Mo or a compound.", "That check is of clean faces. Among spectators only two values were checked, water's binding among O on Ru and CO's barrier to burning among O on Rh (with 0.44 of a layer, against the measured 0.5), and the mean absolute error was 0.18 eV (20% of the mean size) in rev-vdW-DF2, 0.33 (37%) in r²SCAN+rVV10, 0.18 (21%) in optB88-vdW and 0.27 (30%) in RPBE. These are too few for a pass.", "A lower arrangement may exist. A fragment that is no step's reactant has seldom had such a start.", "Of 161 random states and tops on covered faces, a search twice as long from another seed found one lower by over 0.1 eV for 29 (18%), by 1.12 eV at most, and only a higher one for 25. It found one for 1 of the 2 that had none.", "In 14 random cases with no spin in the narrower cells, VASP's r²SCAN+rVV10 gave the saddles' heights over their two ends within 0.008 eV of this program's on average (1.0% of their mean size), and 0.04 eV at worst."], "search": "The learned potential PET-MAD relaxed 73 starts, and then 32 changes to the lowest. Some were set aside, as it bonded to a spectator (4 starts); it broke up (1 start); a spectator broke up (1 start). Another learned potential relaxed the lowest again. DFT relaxed 4 of the proposed structures.", "reaction": "2 H2O(g) + CH4(g) → COOH* + 3.5 H2(g)", "its_energy_eV": {"covered": {"rev-vdW-DF2": 1.05, "r²SCAN+rVV10": 1.11, "optB88-vdW": 0.94, "RPBE": 2.08, "range": "1.14 eV, 88% of their mean size (0.17 eV without RPBE)", "signs": "agree"}, "clean": {"rev-vdW-DF2": 1.16, "r²SCAN+rVV10": 1.21, "optB88-vdW": 1.09, "RPBE": 2.01}}, "rise_from_the_clean_face_eV": {"rev-vdW-DF2": -0.11, "r²SCAN+rVV10": -0.09, "optB88-vdW": -0.15, "RPBE": 0.07, "range": "0.22 eV, 210% of their mean size (0.06 eV without RPBE)", "signs": "differ, but only by RPBE's"}, "in_rev-vdW-DF2": {"bonded": "O to 1 Rh; C to 1 Rh", "bonded_on_the_clean_face": "O to 1 Rh; C to 1 Rh", "bonds_to_the_slab_Å": {"O1–Rh(s)": [2.22], "C2–Rh(s)": [1.96]}, "own_bonds_Å": {"O1–C2": 1.26, "C2–O3": 1.35, "O3–H4": 0.98}, "bader_charge_e": -0.35, "bader_charges_e": {"O1": -1.1, "C2": 1.27, "O3": -1.08, "H4": 0.56}, "work_function_eV": {"the_layer_alone": 3.85, "with_it": 4.05}, "wavenumbers_cm-1": "47 126 131 266 328 493 590 688 1098 1221 1450 3497", "to_the_nearest_spectators_Å": ["O1–H(l) 2.58", "O1–H(l) 2.92", "O1–H(l) 3.33"], "structure_Å": "O1 0.00 0.00 1.95; C2 -0.61 1.08 1.74; O3 -1.00 1.77 2.83; H4 -1.45 2.57 2.49; Rh(s) 0.37 -0.59 -0.15; Rh(s) -0.97 1.72 -0.07; H(l) 2.21 -1.11 2.67; H(l) 2.51 1.33 2.63; H(l) -2.85 -1.67 2.34"}, "notes": ["Some of the clean face's values are from a cell of another width."], "run_times": ["a search for a fragment's layers with the learned potential PET-MAD (191 atoms): 3,828 s on 16 vCPUs (AMD EPYC).", "anneals by molecular dynamics, and relaxations with a learned potential, and not DFT (139 atoms): 109 s on one shared H100.", "relaxations with a learned potential, and not DFT, 2 runs (139 to 143 atoms): 1 to 2 s each on one shared H100.", "rev-vdW-DF2 relaxation of a slab in our DFT code, 8 runs (139 to 143 atoms): 231 to 642 s each on 16 vCPUs (AMD EPYC, Intel Xeon).", "a run of our DFT code that needed more memory (139 atoms): 1,418 s on 16 vCPUs (AMD EPYC).", "rev-vdW-DF2 single point on a slab in our DFT code, with a search for lower electronic states (139 atoms): 635 s on 32 vCPUs (AMD EPYC).", "a search for a fragment's poses with the learned potential PET-MAD (104 atoms): 664 s on 16 vCPUs (AMD EPYC).", "a search for a fragment's poses among spectators with the learned potential PET-MAD (143 atoms): 434 s on 16 vCPUs (Intel Xeon).", "rev-vdW-DF2 single point on a slab in our DFT code, with a search for lower electronic states, 3 runs (139 to 143 atoms): 92 to 1,276 s each on 16 vCPUs (AMD EPYC, Intel Xeon).", "r²SCAN+rVV10 single point on a slab in our DFT code, with a search for lower electronic states, 2 runs (139 to 143 atoms): 621 to 1,041 s each on 16 vCPUs (Intel Xeon).", "optB88-vdW single point on a slab in our DFT code, with a search for lower electronic states, 2 runs (139 to 143 atoms): 128 to 456 s each on 16 vCPUs (AMD EPYC, Intel Xeon).", "RPBE single point on a slab in our DFT code, with a search for lower electronic states, 2 runs (139 to 143 atoms): 117 to 135 s each on 16 vCPUs (AMD EPYC).", "rev-vdW-DF2 force constants of an adsorbate by finite differences in our DFT code (143 atoms): 1,796 s on 16 vCPUs (Intel Xeon)."]}